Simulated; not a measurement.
{"formula": "HoCoO3", "space_group": "Pnma", "property": "relaxed structure and ground state", "method": {"name": "HSEsol", "program": "our DFT code", "in_general": "The crystal is relaxed with density functional theory in our DFT code, a plane-wave PAW code, using HSEsol, a hybrid of PBEsol with a quarter of exact exchange at short range, with spin. DFT starts from a learned potential's guess (PET-MAD or PET-OMat) where that lies near the starting structure, and from the starting structure too where the guess goes far. A few collinear magnetic orders are tried wherever a moment survives, and the relaxation keeps the starting symmetry unless such an order lowers it. All this is at 0 K, for perfectly ordered crystals, without zero-point energy, spin–orbit coupling, a Hubbard U or long-range dispersion forces. Here r²SCAN relaxes each crystal first and searches its magnetic orders. HSEsol then relaxes it again on a coarser k-mesh, and its energy is corrected to the usual mesh by the change that r²SCAN shows between the two. In HSE06, where we tested it, that leaves an error of about 2 meV per atom in an insulator, and up to 20 in a metal. Where both functionals give a crystal no moments and a gap of over 0.15 eV, and r²SCAN shows that the coarser mesh displaces its structure, that is corrected in the same way.", "caveats": ["Holding 4f in the core can leave false steps in formation energy against La and Lu, which keep it in the valence. We haven't measured them in HSEsol. A frozen 4f shell overstates the lanthanides' contraction. In our r²SCAN tests against measured cells, insulators' volumes were typically 2% too large with Pr or Nd and 1 to 2% too small with Dy to Tm, against 0.5% too large with Y, La or Lu.", "The hcp Co that was compared keeps the crystal's symmetry. In our tests in HSE06, a state of its d orbitals with lower symmetry lay up to 0.11 eV per atom below that, though still above fcc Co.", "If this gap lies between the filled and the empty d levels of Co, a hybrid may overstate it, since in pyrite HSE06 sets such levels over 1 eV farther apart than GW does (Zhang and Jiang, 2021, Front. Chem. 9, 747972).", "HSEsol keeps HSE06's screening length, which HSE06's authors chose partly by its agreement with 13 solids' measured band gaps, and this crystal may have been among them.", "Our PAW files hold the 4f electrons of Ho in the core, as those of a trivalent ion, so its 4f moments and levels are left out unless a method treats that shell by name."]}, "notes": ["Ho is calculated as trivalent, with its 4f electrons held in the core, so their moment and levels are left out. Its PAW file is pslibrary's, regenerated by Quantum ESPRESSO 7.5's atomic code with an added f projector that was set by agreement with VASP.", "Holding 4f in the core can leave false steps in formation energy against La and Lu, which keep it in the valence. We haven't measured them in HSEsol. A frozen 4f shell overstates the lanthanides' contraction. In our r²SCAN tests against measured cells, insulators' volumes were typically 2% too large with Pr or Nd and 1 to 2% too small with Dy to Tm, against 0.5% too large with Y, La or Lu.", "The hcp Co that was compared keeps the crystal's symmetry. In our tests in HSE06, a state of its d orbitals with lower symmetry lay up to 0.11 eV per atom below that, though still above fcc Co."], "structure": {"cell": {"a": 5.326, "b": 7.251, "c": 5.049}, "sites": [["Ho", "4c", 0.07, 0.25, 0.481], ["Co", "4a", 0, 0, 0], ["O", "4c", 0.4747, 0.25, 0.5967], ["O", "8d", 0.2001, 0.5487, 0.695]], "relaxed_in": "HSEsol", "starting_structure": "a measured one from the Crystallography Open Database", "before_relaxation": {"space_group": "Pnma", "cell": {"a": 5.416, "b": 7.375, "c": 5.144}, "sites": [["Ho", "4c", 0.068, 0.25, 0.482], ["Co", "4a", 0, 0, 0], ["O", "4c", 0.4747, 0.25, 0.5957], ["O", "8d", 0.1999, 0.5485, 0.6952]]}}, "values": {"volume_Å3_per_atom": 9.75, "density_g_per_cm3": 9.26, "formation_energy_eV_per_atom": -2.648, "band_gap_eV": 3.13, "least_direct_gap_eV": 3.16, "magnetic_order_without_4f_moments": "none"}, "measured": ["Measured at an unlisted temperature: a = 5.416 Å, b = 7.375 Å and c = 5.144 Å (Alonso et al., Journal of Materials Chemistry 16, 1555, 2006; COD 7221402). The relaxed volume is 5.1% smaller. In the measured cell, the relaxed fractional coordinates put every atom within 0.02 Å of its measured place."], "notes_on_the_results": {"notes": ["Relaxed HoCoO₃: space group Pnma, 20 atoms in the primitive cell, 9.75 Å³ per atom, 9.26 g/cm³", "Neighbours: Ho has 8 O at 2.19 to 2.52 Å [1 more O at 2.96 Å]. Co has 6 O (2 at 1.88 and 4 at 1.91 Å) [CoO₆ octahedron]. O1 has 2 Co at 1.88 Å (149° apart) and 2 Ho at 2.19 and 2.23 Å. O2 has 2 Co at 1.91 Å (148° apart) and 3 Ho (1 at 2.23, 1 at 2.39 and 1 at 2.52 Å). The shortest Ho–Co distance is 2.92 Å, Ho–Ho 3.54 Å and Co–Co 3.63 Å.", "Formation energy: −2.648 eV per atom, from hcp Ho (space group P6_3/mmc, with weak ferromagnetic 5d moments in HSEsol), ferromagnetic fcc Co (space group Fm-3m; HSEsol puts this form 172 meV per atom lower than hcp Co) and O₂ molecules.", "Magnetism: no moments. Ho's 4f moment is left out, since its 4f electrons are held in the core. No lower state with moments came from a search in r²SCAN, or from a start with high spins in HSEsol.", "r²SCAN had relaxed the crystal to 10.08 Å³ per atom.", "Band gap (HSEsol): 3.13 eV, indirect, from a point near k = (0, 0.17, 0.17) to Γ. At their nearest, the two edges' k-points lie 0.25 Å⁻¹ apart. The least direct gap is 3.16 eV, at Γ. If this gap lies between the filled and the empty d levels of Co, a hybrid may overstate it, since in pyrite HSE06 sets such levels over 1 eV farther apart than GW does (Zhang and Jiang, 2021, Front. Chem. 9, 747972). On this structure r²SCAN's gap is 1.08 eV, and direct. Here k is in the reciprocal axes of the conventional cell."]}, "run_times": {"this_calculation": ["Our DFT code, r²SCAN single point, 7 runs (20 atoms): from 5 s (36 k-points, light settings) to 41 s (54 k-points, spin-polarised) on 4 vCPUs (AMD EPYC), summing to 2.6 min.", "Our DFT code, r²SCAN single point, 6 runs (spin-polarised): from 13 s (20 atoms, 90 k-points, light settings) to 52 s (40 atoms, 48 k-points, light settings) on 16 vCPUs, summing to 2.5 min.", "Our DFT code, r²SCAN relaxation, 5 runs (20 atoms): from 12 s (200 k-points, 5 steps) to 86 s (200 k-points, spin-polarised, 5 steps) on 16 vCPUs (AMD EPYC), summing to 3.2 min.", "Our DFT code, HSEsol single point, 4 runs (20 atoms, 36 k-points): from 58 s to 24 min (spin-polarised) on 16 vCPUs (AMD EPYC), summing to 41 min.", "Our DFT code, HSEsol single point, with its SCF unconverged, 2 runs (20 atoms, 36 k-points, spin-polarised): 60 to 94 s each on 16 vCPUs (AMD EPYC).", "Our DFT code, PBEsol+U single point, 8 runs (20 atoms, 18 k-points, spin-polarised): 9 to 19 s each on 4 vCPUs (AMD EPYC), summing to 2.0 min.", "Our DFT code, PBEsol+U search for the lowest filling of the orbitals, 2 runs (20 atoms, 18 k-points, spin-polarised, light settings): 90 s to 3.2 min each on 4 vCPUs (AMD EPYC).", "Our DFT code, HSEsol relaxation (20 atoms, 36 k-points, 6 steps): 6.4 min on 16 vCPUs (AMD EPYC).", "Our DFT code, r²SCAN single point with band energies (20 atoms, 54 k-points, bands at 90 k-points): 21 s on 16 vCPUs (AMD EPYC).", "Our DFT code, r²SCAN single point with band energies (20 atoms, 54 k-points, bands at 23 k-points): 8 s on 4 vCPUs (AMD EPYC).", "Our DFT code, HSEsol single point with band energies (20 atoms, 90 k-points, bands at 4 k-points): 10 min on 16 vCPUs (AMD EPYC).", "Together these used 18 vCPU-hours."]}}